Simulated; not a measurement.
{"formula": "Mg2P2Se6", "space_group": "C2/m", "property": "surface energy and band edges", "of": {"face": "(0 0 1)", "termination": "3 Se, with P at 0.60 Å beneath it as cut"}, "method": {"name": "r²SCAN+rVV10 on a slab, with HSE06 for the band edges that are marked so", "program": "dft", "known_error": "In our tests on ten faces, ionisation energies were on average 0.4 eV off in HSE06 and 0.8 in r²SCAN, and up to 1.1 and 1.7 too low (MgO), and seven faces' affinities 0.3 and 0.4 eV off on average, and up to 0.9 and 1.2; the surface energy is untested."}, "notes": ["Layers, chains or molecules can stay where the learned potential left them, with forces under the limit, so the outer atoms' moves are unsure.", "The cut breaks no bond between nearest neighbours.", "The slab is bare and stoichiometric. A learned potential (PET-OMat) chose its cut and starting positions, from which r²SCAN+rVV10 relaxed it, with its middle held. A reconstruction may have been missed.", "The remaining notes are on the crystal's structure and ground state.", "The gap in r²SCAN+rVV10 is typically 20 to 30% too narrow, by our tests."], "values": {"surface_energy_J_per_m2": 0.13, "cleavage_energy_meV_per_A2": 16.0, "ionisation_energy_eV": 6.22, "electron_affinity_eV": 3.91, "ionisation_energy_hse06_eV": 6.53, "electron_affinity_hse06_eV": 3.64, "gap_at_face_eV": 2.32, "tensile_surface_stress_averaged_over_directions_N_per_m": 0.0, "outer_atoms_move_out_from_slab_middle_A": {"Se": 0.0}}, "structure": {"cell": {"a": 6.389, "b": 11.071, "c": 7.127, "beta": 106.97}, "sites": [["Mg", "4g", 0, 0.1671, 0], ["P", "4i", 0.447, 0, 0.8371], ["Se", "4i", 0.2512, 0, 0.2505], ["Se", "8j", 0.2468, 0.335, 0.2519]], "relaxed_in": "r²SCAN+rVV10", "starting_structure": "a calculated one from the Alexandria database", "slab": {"atoms": 30, "thickness_A": 20.4, "surface_cell": {"a": 6.39, "b": 6.39, "gamma": 120.0}}}, "ground_state": {"method": "r²SCAN+rVV10", "program": "dft", "energy_above_hull_meV_per_atom": 0, "magnetic_order": "none"}, "run_times": {"this_property": ["The learned potential PET-OMat, first guess at the structure, which DFT may not use (10 atoms): 9 s on 4 vCPUs (AMD EPYC).", "The learned potential PET-OMat, screening and relaxations of candidate slabs (at most 128 atoms, 14 faces): 2.2 min on 16 vCPUs (Intel Xeon).", "r²SCAN+rVV10 relaxation in a fixed cell, 2 runs (9 k-points, cell with vacuum): 9 s (20 atoms, 4 steps) and 10 s (30 atoms, 2 steps) on 16 vCPUs (AMD EPYC).", "r²SCAN+rVV10 single point, 2 runs (20 atoms, cell with vacuum): 8 s (4 k-points) and 27 s (16 k-points) on 4 vCPUs (Intel Xeon).", "r²SCAN+rVV10 single point (30 atoms, 16 k-points, cell with vacuum): 11 s on 16 vCPUs (AMD EPYC).", "r²SCAN+rVV10 single point (10 atoms, 4×4×4 k-mesh): 15 s on 4 vCPUs (AMD EPYC).", "r²SCAN+rVV10 single point with band energies (30 atoms, 16 k-points, bands at 13 k-points, cell with vacuum): 20 s on 16 vCPUs (AMD EPYC).", "r²SCAN+rVV10 single point with band energies, 2 runs (10 atoms, bands at 1 k-point): 13 s (36 k-points) and 13 s (30 k-points) on 4 vCPUs (Intel Xeon).", "HSE06 single point with band energies (10 atoms, 36 k-points, bands at 5 k-points): 24 s on 16 vCPUs (AMD EPYC).", "HSE06 single point (20 atoms, 4 k-points, cell with vacuum): 19 s on 16 vCPUs (AMD EPYC).", "Together these used 66 vCPU-minutes."]}}